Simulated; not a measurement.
{"formula": "CuFeI4", "space_group": "I-4", "property": "electric field gradients and quadrupole couplings", "method": {"name": "r²SCAN+U+rVV10 (U = 2.5 eV on Fe)", "program": "dft", "known_error": "In our tests on 74 crystals, none a known magnet or with a U, 83 quadrupole couplings lay typically 10% from the measured ones, but small ones can be far off, and in four salts with nearly degenerate d orbitals Fe's Mössbauer splittings were mostly 1.6 to 3 times too large."}, "notes": ["The gradients are for atoms at rest. Vzz is the tensor's principal value of largest size. A coupling is the size of eQVzz/h, for the isotope's tabulated quadrupole moment Q (Stone, IAEA, INDC(NDS)-0833, 2021).", "Spin–orbit coupling is left out, which can move the gradients at and beside I. In our tests it moved some heavy elements' by next to nothing, and Bi's in Bi₂Se₃ by over half.", "The gradients are those of the magnetic state, whose order, uneven filling of the orbitals or slight distortion can give a site a gradient or an asymmetry that the structure's symmetry forbids. Where it makes a site's atoms differ, the largest is given. An NQR line leaves out the hyperfine field of that order, which would split it.", "The remaining notes are on the crystal's structure and ground state.", "Another structure of this formula, one from our own calculations in space group I222, lies 14 meV per atom below the crystal.", "r²SCAN binds monovalent Cu in halides too weakly against divalent Cu and the metal, by 0.3 to 0.5 eV for each Cu atom in our tests against measurement. So it makes the real CuCl, CuBr and CuI unstable, and halides with less Cu too stable.", "In our tests on five chlorides and bromides, the gap in r²SCAN with a U was up to 1.5 eV too narrow.", "With spin–orbit coupling a gap in r²SCAN+U+rVV10 is usually too narrow, so it needn't be nearer the real one than the gap without.", "r²SCAN+U+rVV10 can choose the wrong magnetic order, or give one to a crystal that really has none."], "caution": "Some of these results are doubtful; see the notes after them.", "structure": {"cell": {"a": 6.058, "c": 11.436}, "sites": [["Cu", "2a", 0, 0, 0], ["Fe", "2c", 0, 0.5, 0.25], ["I", "8g", 0.2515, 0.2529, 0.1242]], "relaxed_in": "r²SCAN+U+rVV10 (U = 2.5 eV on Fe)", "starting_structure": "a calculated one, made by putting other elements into a structure from the Materials Project or the Crystallography Open Database and relaxing it with the learned potential PET-OMat"}, "values": {"sites": {"Cu": {"Vzz_1e21_V_per_m2": -0.9, "asymmetry": 0.0, "Vzz_axis": "along c", "isotope": "63Cu", "quadrupole_coupling_size_MHz": 4.79, "highest_NQR_line_MHz": 2.4}, "Fe": {"Vzz_1e21_V_per_m2": 1.86, "asymmetry": 0.0}, "I": {"Vzz_1e21_V_per_m2": 28.5, "asymmetry": 0.94, "isotope": "127I", "quadrupole_coupling_size_MHz": 474, "highest_NQR_line_MHz": 127}}}, "ground_state": {"method": "r²SCAN+U+rVV10", "program": "dft", "energy_above_hull_meV_per_atom": 56, "magnetic_order": "antiferromagnetic"}, "notes_on_the_results": {"notes": ["By Löwdin's projections, Cu's d orbitals hold 9.83 electrons, and dxy + dx²−y² − (dxz + dyz)/2 − dz² is −0.02, with z along the axis of Vzz. These counts move charge from anions to cations, so they compare only between sites with like neighbours, and to about 0.03 electron. A positive imbalance makes Vzz more positive, but uneven p orbitals, which aren't counted, often outweigh it.", "Where the asymmetry is near 1, Vzz's sign and axis say little."]}, "run_times": {"this_property": ["r²SCAN+U+rVV10 single point with electric field gradients (12 atoms, 100 k-points, spin-polarised): 27 s on 16 vCPUs (AMD EPYC).", "r²SCAN+U+rVV10 single point (12 atoms, 100 k-points, spin-polarised): 64 s on 16 vCPUs (Intel Xeon).", "Together these used 24 vCPU-minutes."]}}